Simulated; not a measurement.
{"material": "amorphous Sn₅₅Ga₂₈Zn₁₇ oxide", "family": "amorphous oxide semiconductors", "design": {"base": "Sn", "second": "Zn", "second_percent": 17, "third": "Ga", "third_percent": 28, "fourth": null, "fourth_percent": 0}, "nominal_atomic_percent": {"Ga": 10.41, "O": 62.83, "Sn": 20.45, "Zn": 6.32}, "method": "The learned potential PET-MAD-S 1.6 cooled 6 melts of about 97 atoms (starting temperature 3300 to 3800 K) at 74 to 84 K/ps, with its pressure corrected to DFT's, to 45% of their starting temperature, and then to 300 K in a few ps. r²SCAN+rVV10 then relaxed each glass's atoms and volume at 0 K. Springs kept the hot anions from pairing. So fast a quench leaves more disorder than a real glass has, and the composition may really crystallise or unmix. VASP then calculated the cells in r²SCAN+rVV10 at one k-point, without spin. A cell counts as relaxed if no force is over 0.15 eV/Å. A learned potential proposes how the ions follow a strain or a field, and directions in which it slides are pinned. That can leave one cell's modulus a fifth too high. The moduli are Voigt's averages, an upper bound. Neighbours are counted within 1.32 times the cation's usual distance to its three nearest anions, and their means are over the cations. The mean bond length averages each kind of bond's median. The formation energy is from the elements' crystals and molecules, whose runs had their own cutoff and k-meshes, with no correction. The electrons' responses are plain r²SCAN's. ε∞ is from our DFT code, by perturbation theory on a 3×3×3 mesh, with the cells as VASP had relaxed them. The ions' part of κ is VASP's, with Born charges from a finite field at one k-point. The spectrum is VASP's, of independent electrons on a 3×3×3 mesh, with the empty bands raised by HSE06's shift. Tauc's line is fitted where α is 30,000 to 200,000 per cm, and no gap is given where it ends well below the cells' lowest transitions. The index is at 633 nm, from our DFT code's ε∞, with that spectrum's dispersion.", "check_against_measurements": {"summary": "Against measurements on dense films and bulk glasses of oxides and oxynitrides, this method's mean error, and its root-mean-square error in a change, were: density 1% low and 5% (45 cases); Young's modulus 18% low and 21% (29 cases); index 1% high and 3% (34 cases); dielectric constant κ 3% low and 37% (76 cases); Tauc gap 13% low and 23% (31 cases, and 1 with no value). Over amorphous materials of all sorts, they were 1% high and 2% for 50 bond lengths, and 1% high and 13% for 53 coordination numbers. No formation energy or thermal conductivity was compared. Those cases had ε∞ from VASP's finite field at one k-point, so the index and κ with our DFT code's ε∞ haven't been compared with measurements.", "properties": {"density": {"bar": "met", "least_change_taken_as_resolved": "12%"}, "Young's modulus": {"bar": "missed, with an error in a change of 21% (23% among films), against a bar of 11% and 64% for predicting no change", "least_change_taken_as_resolved": "26%"}, "refractive index": {"bar": "missed, with an error in a change of 4.1% among films, against a bar of 3.5% and 19% for predicting no change", "least_change_taken_as_resolved": "7%"}, "dielectric constant κ": {"bar": "missed, with an error in a change of 37% (45% among films), against a bar of 15% and 90% for predicting no change", "least_change_taken_as_resolved": "57%"}, "mean bond length": {"bar": "missed, with an error in a change of 2.7% among films, against a bar of 2% and 22% for predicting no change", "least_change_taken_as_resolved": "4%"}, "mean coordination number": {"bar": "missed, with an error in a change of 13% (15% among films), against a bar of 10% and 69% for predicting no change", "least_change_taken_as_resolved": "17%"}}}, "density_g_per_cm3": {"mean": 6.241, "standard_error": 0.086, "cells": 6}, "youngs_modulus_gpa": {"mean": 122.696, "standard_error": 5.819, "cells": 6}, "refractive_index": {"mean": 2.073, "standard_error": 0.01, "cells": 4}, "static_dielectric_constant": {"mean": 14.654, "standard_error": 0.747, "cells": 4}, "mean_coordination": {"mean": 5.359, "standard_error": 0.063, "cells": 6}, "mean_bond_length_angstrom": {"mean": 2.02, "standard_error": 0.004, "cells": 6}, "formation_energy_ev_per_atom": {"mean": -1.8, "standard_error": 0.009, "cells": 6}, "reuss_lower_bound_on_youngs_modulus_gpa": 110.438, "neighbours": {"Ga": {"O": {"number": 4.783, "median_distance_angstrom": 1.91}}, "O": {"Ga": {"number": 0.782, "median_distance_angstrom": 1.91}, "Sn": {"number": 1.926, "median_distance_angstrom": 2.065}, "Zn": {"number": 0.46, "median_distance_angstrom": 2.019}}, "Sn": {"O": {"number": 5.892, "median_distance_angstrom": 2.065}}, "Zn": {"O": {"number": 4.568, "median_distance_angstrom": 2.019}}}, "notes_on_the_results": {"remarks": ["HSE06's highest filled and lowest empty levels at Γ, which may be a defect's, lie 2.23, 2.65, 2.56, 2.38 eV apart in the cells. It puts the six levels on each side of the gap 1.17 eV further apart, on average, than r²SCAN does.", "No Tauc gap is given, since the fitted line ends below the cells' lowest transitions.", "The cells' own indices are 2.094, 2.044, 2.079, 2.075, and those cells' mean density is 6.195 g/cm³."]}, "run_times": ["r²SCAN response to a field in our DFT code, 4 runs (97 to 99 atoms): 25 to 28 s each on one H100."]}